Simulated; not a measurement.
{"formula": "PaOCl", "space_group": "C2/m", "property": "Bader charges", "method": {"name": "r²SCAN+rVV10, with Bader's analysis of the density", "program": "our DFT code", "known_error": "In our tests on over 100 crystals, our DFT code's and VASP's mean charges of an element differed by 0.01 e in the median, and by about 0.3 e at most, in perchlorates, where our DFT code's match a calculation with all the electrons."}, "notes": ["A Bader charge is not an oxidation state: in a salt it's usually smaller, and in an alloy it also counts how the atoms share the space.", "Our own script averages the atoms' charges, and gives any maximum of the density on a bond between two like atoms of a non-metal or metalloid to those atoms.", "The values leave out spin–orbit coupling.", "The remaining notes are on the crystal's structure and ground state.", "Few compounds of Pa have been made, so a missing competing phase is likelier than usual.", "A partly filled 5f shell has several states in r²SCAN, and a calculation can end in one that is up to 0.1 eV per atom above the lowest, with another gap and another ranking of the magnetic orders.", "r²SCAN puts the filled 5f levels of protactinium too high and the empty ones too low, so the real gap may be much wider than r²SCAN's, as it was by 1.5 to 2 eV in our tests of three dioxides.", "r²SCAN+rVV10 can choose the wrong magnetic order, or give one to a crystal that really has none."], "caution": "The crystal's structure or ground state is in some doubt; see the notes after the results.", "structure": {"cell": {"a": 6.776, "b": 3.915, "c": 9.63, "beta": 104.22}, "sites": [["Pa", "4i", 0.1212, 0, 0.3549], ["O", "4i", 0.1995, 0, 0.6107], ["Cl", "4i", 0.3861, 0, 0.1535]], "relaxed_in": "r²SCAN+rVV10", "starting_structure": "a calculated one from the Alexandria database"}, "values": {"mean_charges_e": {"Pa": 2.13, "O": -1.39, "Cl": -0.72}, "mean_basin_volumes_Å3": {"Pa": 20.3, "O": 11.4, "Cl": 30.0}}, "ground_state": {"method": "r²SCAN+rVV10", "program": "our DFT code", "energy_above_hull_meV_per_atom": 34, "magnetic_order": "antiferromagnetic"}, "notes_on_the_results": {"notes": ["The remaining notes are on the crystal's structure and ground state.", "The crystal's relaxation moved far from the starting structure.", "The ground state's moments on protactinium are the spins alone, without the orbital moments that spin–orbit coupling brings. The real moments on protactinium, and their order, may be quite different, or they may vanish.", "In its magnetic order, a distortion shifts atoms by up to 0.04 Å, which is averaged out in the structure that is given."]}, "run_times": {"this_property": ["Our DFT code, r²SCAN+rVV10 single point with Bader charges (24 atoms, 216 k-points, spin-polarised): 86 s on 16 vCPUs (AMD EPYC)."]}}